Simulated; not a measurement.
{"formula": "GdScO3", "space_group": "Pnma", "property": "shifts of the vibrations at Γ with pressure", "method": {"name": "harmonic modes at Γ, from force constants by displacements in r²SCAN, in cells with 2% less and more volume, with the shape and atoms relaxed, in the same magnetic order", "program": "The DFT code, with our own scripts for the modes and their slopes", "known_error": "We haven't tested a magnet's slopes against measurement, but in 14 insulators without moments, half of 62 measured slopes, all under 10 cm⁻¹ per GPa, were met within 0.4."}, "notes": ["A Grüneisen parameter is −d ln ν/d ln V, and a slope is that times the frequency over the bulk modulus, both at zero pressure and 0 K.", "In our tests, two codes' Grüneisen parameters differed by up to 0.15 for lines above 170 cm⁻¹, and mostly by up to 0.4 for those from 90 to 150, and none under 90 was compared. For a line near 90 cm⁻¹ that pressure softens fast, they were −5.9 and −4.4.", "Polar modes are taken at their transverse frequencies.", "The remaining notes are on the crystal's structure and ground state.", "The gap in r²SCAN is typically 20 to 30% too narrow, by our tests.", "r²SCAN can choose the wrong magnetic order, or give one to a crystal that really has none."], "caution": "The crystal's structure or ground state is in some doubt; see the notes after the results.", "values": {"highest_mode_slope_cm-1_per_GPa": 5.1, "highest_mode_gruneisen_parameter": 1.36, "least_gruneisen_parameter_of_modes_from_50_cm-1": 0.48, "modes": [{"frequency_cm-1": 84, "symmetry": "Au", "allowed_in": "neither Raman nor infrared", "gruneisen_parameter": 0.9, "slope_cm-1_per_GPa": 0.4, "kinetic_energy_and_motion": "Gd 77%, O 17%"}, {"frequency_cm-1": 98, "symmetry": "B3u", "allowed_in": "infrared", "gruneisen_parameter": 1.6, "slope_cm-1_per_GPa": 0.9, "kinetic_energy_and_motion": "Gd 83%"}, {"frequency_cm-1": 106, "symmetry": "B3g", "allowed_in": "Raman", "gruneisen_parameter": 3.2, "slope_cm-1_per_GPa": 1.9, "kinetic_energy_and_motion": "Gd 90%"}, {"frequency_cm-1": 109, "symmetry": "B1u", "allowed_in": "infrared", "gruneisen_parameter": 1.7, "slope_cm-1_per_GPa": 1.0, "kinetic_energy_and_motion": "Gd 85%"}, {"frequency_cm-1": 110, "symmetry": "Ag", "allowed_in": "Raman", "gruneisen_parameter": 1.6, "slope_cm-1_per_GPa": 1.0, "kinetic_energy_and_motion": "Gd 98%"}, {"frequency_cm-1": 113, "symmetry": "B2g", "allowed_in": "Raman", "gruneisen_parameter": 1.3, "slope_cm-1_per_GPa": 0.8, "kinetic_energy_and_motion": "Gd 98%"}, {"frequency_cm-1": 122, "symmetry": "B1g", "allowed_in": "Raman", "gruneisen_parameter": 2.0, "slope_cm-1_per_GPa": 1.4, "kinetic_energy_and_motion": "Gd 77%, O 23%"}, {"frequency_cm-1": 124, "symmetry": "B2u", "allowed_in": "infrared", "gruneisen_parameter": 3.3, "slope_cm-1_per_GPa": 2.3, "kinetic_energy_and_motion": "O 69%, Gd 20%"}, {"frequency_cm-1": 126, "symmetry": "Ag", "allowed_in": "Raman", "gruneisen_parameter": 2.1, "slope_cm-1_per_GPa": 1.5, "kinetic_energy_and_motion": "Gd 80%, O 20%"}, {"frequency_cm-1": 155, "symmetry": "B2g", "allowed_in": "Raman", "gruneisen_parameter": 1.6, "slope_cm-1_per_GPa": 1.4, "kinetic_energy_and_motion": "Gd 98%"}, {"frequency_cm-1": 155, "symmetry": "Au", "allowed_in": "neither Raman nor infrared", "gruneisen_parameter": 1.6, "slope_cm-1_per_GPa": 1.4, "kinetic_energy_and_motion": "O 55%, Sc 25%, Gd 20%"}, {"frequency_cm-1": 166, "symmetry": "B1u", "allowed_in": "infrared", "gruneisen_parameter": 1.8, "slope_cm-1_per_GPa": 1.7, "kinetic_energy_and_motion": "O 55%, Gd 29%, Sc 16%"}, {"frequency_cm-1": 189, "symmetry": "B2u", "allowed_in": "infrared", "gruneisen_parameter": 0.69, "slope_cm-1_per_GPa": 0.7, "kinetic_energy_and_motion": "Sc 77%"}, {"frequency_cm-1": 192, "symmetry": "B3u", "allowed_in": "infrared", "gruneisen_parameter": 2.19, "slope_cm-1_per_GPa": 2.4, "kinetic_energy_and_motion": "O 42%, Gd 33%, Sc 25%"}, {"frequency_cm-1": 214, "symmetry": "B1g", "allowed_in": "Raman", "gruneisen_parameter": 1.25, "slope_cm-1_per_GPa": 1.5, "kinetic_energy_and_motion": "O 84%, Gd 16%"}, {"frequency_cm-1": 226, "symmetry": "Au", "allowed_in": "neither Raman nor infrared", "gruneisen_parameter": 0.89, "slope_cm-1_per_GPa": 1.1, "kinetic_energy_and_motion": "Sc 85%"}, {"frequency_cm-1": 239, "symmetry": "B3u", "allowed_in": "infrared", "gruneisen_parameter": 1.77, "slope_cm-1_per_GPa": 2.4, "kinetic_energy_and_motion": "Sc 54%, O 42%"}, {"frequency_cm-1": 240, "symmetry": "Ag", "allowed_in": "Raman", "gruneisen_parameter": 1.38, "slope_cm-1_per_GPa": 1.9, "kinetic_energy_and_motion": "O 80%, Gd 20%"}, {"frequency_cm-1": 248, "symmetry": "Au", "allowed_in": "neither Raman nor infrared", "gruneisen_parameter": 0.72, "slope_cm-1_per_GPa": 1.0, "kinetic_energy_and_motion": "Sc 61%, O 39%"}, {"frequency_cm-1": 284, "symmetry": "B3u", "allowed_in": "infrared", "gruneisen_parameter": 0.7, "slope_cm-1_per_GPa": 1.1, "kinetic_energy_and_motion": "O 81%, Sc 16%"}, {"frequency_cm-1": 284, "symmetry": "B1u", "allowed_in": "infrared", "gruneisen_parameter": 1.09, "slope_cm-1_per_GPa": 1.8, "kinetic_energy_and_motion": "Sc 64%, O 32%"}, {"frequency_cm-1": 288, "symmetry": "B2u", "allowed_in": "infrared", "gruneisen_parameter": 1.73, "slope_cm-1_per_GPa": 2.8, "kinetic_energy_and_motion": "Sc 77%, O 22%"}, {"frequency_cm-1": 291, "symmetry": "B3g", "allowed_in": "Raman", "gruneisen_parameter": 0.8, "slope_cm-1_per_GPa": 1.3, "kinetic_energy_and_motion": "O 90%"}, {"frequency_cm-1": 293, "symmetry": "B2g", "allowed_in": "Raman", "gruneisen_parameter": 0.86, "slope_cm-1_per_GPa": 1.4, "kinetic_energy_and_motion": "O 98%"}, {"frequency_cm-1": 296, "symmetry": "B1u", "allowed_in": "infrared", "gruneisen_parameter": 1.64, "slope_cm-1_per_GPa": 2.8, "kinetic_energy_and_motion": "Sc 50%, O 43%"}, {"frequency_cm-1": 316, "symmetry": "Ag", "allowed_in": "Raman", "gruneisen_parameter": 1.14, "slope_cm-1_per_GPa": 2.0, "kinetic_energy_and_motion": "O 99%"}, {"frequency_cm-1": 330, "symmetry": "Au", "allowed_in": "neither Raman nor infrared", "gruneisen_parameter": 1.45, "slope_cm-1_per_GPa": 2.7, "kinetic_energy_and_motion": "O 59%, Sc 41%"}, {"frequency_cm-1": 332, "symmetry": "B1u", "allowed_in": "infrared", "gruneisen_parameter": 0.48, "slope_cm-1_per_GPa": 0.9, "kinetic_energy_and_motion": "O 68%, Sc 30%"}, {"frequency_cm-1": 337, "symmetry": "B3u", "allowed_in": "infrared", "gruneisen_parameter": 1.88, "slope_cm-1_per_GPa": 3.6, "kinetic_energy_and_motion": "Sc 60%, O 40%"}, {"frequency_cm-1": 338, "symmetry": "B2u", "allowed_in": "infrared", "gruneisen_parameter": 1.6, "slope_cm-1_per_GPa": 3.1, "kinetic_energy_and_motion": "O 63%, Sc 31%"}, {"frequency_cm-1": 344, "symmetry": "B2g", "allowed_in": "Raman", "gruneisen_parameter": 1.14, "slope_cm-1_per_GPa": 2.2, "kinetic_energy_and_motion": "O 99%"}, {"frequency_cm-1": 358, "symmetry": "B3u", "allowed_in": "infrared", "gruneisen_parameter": 1.49, "slope_cm-1_per_GPa": 3.0, "kinetic_energy_and_motion": "O 49%, Sc 41%"}, {"frequency_cm-1": 367, "symmetry": "B1g", "allowed_in": "Raman", "gruneisen_parameter": 1.93, "slope_cm-1_per_GPa": 4.0, "kinetic_energy_and_motion": "O 95%"}, {"frequency_cm-1": 372, "symmetry": "Au", "allowed_in": "neither Raman nor infrared", "gruneisen_parameter": 1.59, "slope_cm-1_per_GPa": 3.4, "kinetic_energy_and_motion": "Sc 69%, O 30%; stretches Sc–O"}, {"frequency_cm-1": 373, "symmetry": "B1u", "allowed_in": "infrared", "gruneisen_parameter": 1.96, "slope_cm-1_per_GPa": 4.2, "kinetic_energy_and_motion": "Sc 52%, O 42%; stretches Sc–O"}, {"frequency_cm-1": 373, "symmetry": "B2u", "allowed_in": "infrared", "gruneisen_parameter": 1.57, "slope_cm-1_per_GPa": 3.3, "kinetic_energy_and_motion": "Sc 76%, O 24%; stretches Sc–O"}, {"frequency_cm-1": 412, "symmetry": "Ag", "allowed_in": "Raman", "gruneisen_parameter": 1.38, "slope_cm-1_per_GPa": 3.2, "kinetic_energy_and_motion": "O 99%"}, {"frequency_cm-1": 415, "symmetry": "B1u", "allowed_in": "infrared", "gruneisen_parameter": 1.23, "slope_cm-1_per_GPa": 2.9, "kinetic_energy_and_motion": "Sc 53%, O 44%; stretches Sc–O"}, {"frequency_cm-1": 427, "symmetry": "B3u", "allowed_in": "infrared", "gruneisen_parameter": 1.36, "slope_cm-1_per_GPa": 3.3, "kinetic_energy_and_motion": "O 57%, Sc 40%; stretches Sc–O"}, {"frequency_cm-1": 438, "symmetry": "Au", "allowed_in": "neither Raman nor infrared", "gruneisen_parameter": 3.2, "slope_cm-1_per_GPa": 8.0, "kinetic_energy_and_motion": "O 91%; stretches Sc–O"}, {"frequency_cm-1": 439, "symmetry": "B3g", "allowed_in": "Raman", "gruneisen_parameter": 1.3, "slope_cm-1_per_GPa": 3.2, "kinetic_energy_and_motion": "O 100%"}, {"frequency_cm-1": 445, "symmetry": "Ag", "allowed_in": "Raman", "gruneisen_parameter": 1.21, "slope_cm-1_per_GPa": 3.1, "kinetic_energy_and_motion": "O 100%"}, {"frequency_cm-1": 452, "symmetry": "B2g", "allowed_in": "Raman", "gruneisen_parameter": 1.17, "slope_cm-1_per_GPa": 3.0, "kinetic_energy_and_motion": "O 99%"}, {"frequency_cm-1": 463, "symmetry": "B2u", "allowed_in": "infrared", "gruneisen_parameter": 2.05, "slope_cm-1_per_GPa": 5.4, "kinetic_energy_and_motion": "O 95%; stretches Sc–O"}, {"frequency_cm-1": 468, "symmetry": "B3g", "allowed_in": "Raman", "gruneisen_parameter": 2.43, "slope_cm-1_per_GPa": 6.5, "kinetic_energy_and_motion": "O 100%; stretches Sc–O"}, {"frequency_cm-1": 474, "symmetry": "B2u", "allowed_in": "infrared", "gruneisen_parameter": 2.44, "slope_cm-1_per_GPa": 6.6, "kinetic_energy_and_motion": "O 95%; stretches Sc–O"}, {"frequency_cm-1": 483, "symmetry": "B1g", "allowed_in": "Raman", "gruneisen_parameter": 1.93, "slope_cm-1_per_GPa": 5.3, "kinetic_energy_and_motion": "O 100%; stretches Sc–O"}, {"frequency_cm-1": 485, "symmetry": "B1u", "allowed_in": "infrared", "gruneisen_parameter": 1.23, "slope_cm-1_per_GPa": 3.4, "kinetic_energy_and_motion": "O 98%"}, {"frequency_cm-1": 487, "symmetry": "B3u", "allowed_in": "infrared", "gruneisen_parameter": 1.7, "slope_cm-1_per_GPa": 4.7, "kinetic_energy_and_motion": "O 96%; stretches Sc–O"}, {"frequency_cm-1": 495, "symmetry": "Au", "allowed_in": "neither Raman nor infrared", "gruneisen_parameter": 1.72, "slope_cm-1_per_GPa": 4.8, "kinetic_energy_and_motion": "O 96%; stretches Sc–O"}, {"frequency_cm-1": 496, "symmetry": "Ag", "allowed_in": "Raman", "gruneisen_parameter": 1.71, "slope_cm-1_per_GPa": 4.8, "kinetic_energy_and_motion": "O 100%; stretches Sc–O"}, {"frequency_cm-1": 529, "symmetry": "B1u", "allowed_in": "infrared", "gruneisen_parameter": 1.25, "slope_cm-1_per_GPa": 3.8, "kinetic_energy_and_motion": "O 95%; stretches Sc–O"}, {"frequency_cm-1": 530, "symmetry": "B2g", "allowed_in": "Raman", "gruneisen_parameter": 0.94, "slope_cm-1_per_GPa": 2.8, "kinetic_energy_and_motion": "O 100%"}, {"frequency_cm-1": 553, "symmetry": "B3u", "allowed_in": "infrared", "gruneisen_parameter": 0.89, "slope_cm-1_per_GPa": 2.8, "kinetic_energy_and_motion": "O 70%, Sc 30%"}, {"frequency_cm-1": 605, "symmetry": "B1g", "allowed_in": "Raman", "gruneisen_parameter": 1.72, "slope_cm-1_per_GPa": 5.9, "kinetic_energy_and_motion": "O 97%; stretches Sc–O"}, {"frequency_cm-1": 655, "symmetry": "B2g", "allowed_in": "Raman", "gruneisen_parameter": 1.16, "slope_cm-1_per_GPa": 4.3, "kinetic_energy_and_motion": "O 100%; stretches Sc–O"}, {"frequency_cm-1": 663, "symmetry": "B3g", "allowed_in": "Raman", "gruneisen_parameter": 1.36, "slope_cm-1_per_GPa": 5.1, "kinetic_energy_and_motion": "O 100%; stretches Sc–O"}], "bulk_modulus_GPa": 176, "percent_change_of_axes_for_1_percent_of_volume": {"a": 0.25, "b": 0.44, "c": 0.31}}, "structure": {"cell": {"a": 5.75, "b": 7.944, "c": 5.479}, "sites": [["Gd", "4c", 0.0609, 0.25, 0.4819], ["Sc", "4a", 0, 0, 0], ["O", "4c", 0.4498, 0.25, 0.6221], ["O", "8d", 0.1953, 0.5638, 0.6929]], "relaxed_in": "r²SCAN", "starting_structure": "a measured one from the Crystallography Open Database"}, "measured": ["The measured highest Raman-active phonon that isn't an LO mode is 669 cm⁻¹, at room temperature, by Raman scattering, on a single crystal (Chaix-Pluchery and Kreisel, arXiv:0904.3896, 2009).", "A measured frequency includes anharmonicity, which a harmonic one leaves out, and a mode that the measurement doesn't see can lie higher."], "ground_state": {"method": "r²SCAN", "program": "dft", "energy_above_hull_meV_per_atom": 0, "magnetic_order": "antiferromagnetic"}, "notes_on_the_results": {"notes": ["A separate calculation of its harmonic spectrum, by frozen waves, found no imaginary mode at its own wavevectors.", "The remaining notes are on the crystal's structure and ground state.", "Learned potentials relaxed some other structures of this formula and put them higher, and DFT didn't calculate them, so one may still be lower."]}, "run_times": {"this_property": ["r²SCAN relaxation in a fixed cell, 8 runs (20 atoms, 150 k-points, spin-polarised): from 28 s (2 steps) to 66 s (4 steps) on 16 vCPUs (AMD EPYC), summing to 5.8 min.", "r²SCAN finite-difference Γ-point phonons with their ground state, 3 runs (20 atoms, 36 k-points, spin-polarised): 11 to 13 min each on 16 vCPUs (AMD EPYC), summing to 37 min.", "Together these used 11 vCPU-hours."]}}